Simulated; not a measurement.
{"title": "Diffusion of Cd through Ti₂AlC, by Al vacancies", "series": ["Cd in conducting carbides, on a metal's site", "Guests in Ti₂AlC, on the Al site"], "method": "Plane-wave PAW DFT in our DFT code, in a neutral periodic cell of the ideal crystal, of fixed size, at 0 K, with no zero-point energy or spin–orbit coupling. The learned potential PET-OMat-S 1.0 proposed starting structures, and gives none of the values. r²SCAN relaxed them with quicker settings: a 2×2×2 k-mesh, a smearing of 0.2 eV, coarser grids, larger cores for a host's late metals, and plane waves that fade out around 390 eV. r²SCAN's energies are single points at those structures, on a 6×6×5 mesh (interpolated from a coarser one) with that cutoff at 390 eV and a search for lower electronic and magnetic states, and are extrapolated from a smearing of 0.1 eV to none. PBEsol, RPBE and optB86b-vdW gave single points on the coarse mesh, with spin only where r²SCAN has moments and with those structures stretched to each one's own lattice, and take r²SCAN's correction for the mesh.", "search": "The potential found 9 forms and tried 35 paths between them. r²SCAN then made 5 relaxations, screened the saddles that could matter by single points, and made 4 climbing-image elastic bands, from bent starts. No saddle's vibrations were calculated. The search allows one vacancy, within 6.1 Å of the guest, and at most one host atom on a wrong site, so it leaves out clusters of vacancies. This is diffusion through the perfect lattice, while in a real film grain boundaries are often much faster.", "definitions": "The migration barrier is the highest saddle of the lowest path found on which the guest can travel without end, over the defect's lowest form. The pair has to travel as a whole, so the vacancy must also get round the guest, or leave it and come back. A binding energy is positive where the two attract. The activation energies are the highest saddle over the lone guest on its site, with and without the cost of making the vacancy, and hold at low temperature while few guests are paired. But where a vacancy costs less than the binding energy, most guests on these sites are paired in equilibrium, so the one with equilibrium vacancies counts from the pair, and equals the migration barrier. Clusters aren't allowed for. A guest that prefers another sort of site has to pay that difference too. A removed host atom joins its own pure element (hexagonal close-packed Ti; face-centred cubic Al; diamond), so energies for different sites aren't for one equilibrium. A relaxation volume is by how much the defect would swell the crystal at a fixed shape (which the bulk modulus also assumes), and directions are on the conventional cell's three axes.", "known_errors": "Against measurements, the main method's activation energies with equilibrium vacancies, taken at a pure element's chemical potential or midway between the two and not at these records' narrower limits, were 51% off on average (2.25 eV, and at worst 101% too high, for Mo in MoSi₂) for 10 cases in TiC, ZrC, NbC, NiAl, MoSi₂, TiSi₂, CoSi₂ and TiN, and 9 were too high. That misses our mark for the values. The other functionals erred alike. The cell's size and the search's limits explain a part. The rest, which wasn't tested, is probably that real samples are off stoichiometry, and diffuse by clusters of defects or along boundaries. So diffusion in a real film may be many decades faster. The barrier wasn't checked apart from the other terms. In tests, a final mesh 1.6 times as dense moved 9 barriers by 0.01 eV on average (0.4% of their size, and 0.03 eV at most), and 21 vacancies' formation energies by 0.03 eV on average (1.4% of their size, and 0.13 eV at most). Cells of twice the size moved 14 barriers by 0.09 eV on average (3.0% of their size, and 0.39 eV at most), and 12 vacancies' formation energies by 0.07 eV on average (2.3% of their size, and 0.29 eV at most). VASP in our DFT code's place moved 7 barriers by 0.01 eV on average (0.3% of their size, and 0.02 eV at most), and 4 vacancies' formation energies by 0.01 eV on average (0.3% of their size, and 0.02 eV at most). The search can miss a lower path or form. Of 53 routes that a test searched again, twice as hard and with other potentials, 4 ended with a saddle or a resting form over 0.1 eV lower, and 2 with one that much higher, by up to 23% of the barrier. Binding energies are less sure in proportion. The denser mesh moved 7 of them by 0.03 eV on average (9% of their size, and 0.06 eV at most), and the larger cells moved 10 by 0.04 eV (10%, and 0.14 eV at most).", "host": {"name": "Ti₂AlC", "structure": "layered MAX phase", "space_group": "P6_3/mmc (194)", "r²SCAN lattice constants, Å": [3.055, 3.055, 13.717], "r²SCAN bulk modulus, GPa": 147, "supercell": "128 sites, at least 12.22 Å from their images", "formation energy, eV per atom": {"r²SCAN": -0.83, "PBEsol": -0.77, "RPBE": -0.74, "optB86b-vdW": -0.77}, "r²SCAN mean Bader charges, e": {"Ti": 1.45, "Al": -0.82, "C": -2.07}}, "values": {"migration barrier, eV": {"r²SCAN": 0.85, "PBEsol": 0.84, "RPBE": 0.8, "optB86b-vdW": 0.79}, "vacancy's formation energy, eV": {"against pure Al": {"r²SCAN": 3.05, "PBEsol": 3.01, "RPBE": 2.76, "optB86b-vdW": 3.0}}, "activation energy with equilibrium vacancies, eV": {"against pure Al": {"r²SCAN": 3.78, "PBEsol": 3.74, "RPBE": 3.44, "optB86b-vdW": 3.68}}, "binding energy of the lowest pair, eV": {"r²SCAN": 0.12, "PBEsol": 0.12, "RPBE": 0.12, "optB86b-vdW": 0.11}, "activation energy at a fixed concentration of vacancies, eV": {"r²SCAN": 0.73, "PBEsol": 0.72, "RPBE": 0.68, "optB86b-vdW": 0.68}, "r²SCAN binding energy of a pair 5.29 Å apart, partly with the quicker settings, eV": 0.01, "the path's highest hop that moves the guest": {"in which": "the guest moves 3.01 Å", "its top over the lowest pair, eV": {"r²SCAN": 0.59, "PBEsol": 0.57, "RPBE": 0.54, "optB86b-vdW": 0.54}}, "directions": "That barrier is for travel within the (0 0 1) plane or any equivalent. No way in all three dimensions was established. A vacancy that goes further than 6.1 Å from the guest wasn't tried, and might open more directions at that barrier.", "agreement": "r²SCAN, PBEsol, RPBE and optB86b-vdW put the migration barrier from 0.79 to 0.85 eV, a spread of 7% of r²SCAN's value."}, "rates": {"about": "Each is log₁₀ of a rate in s⁻¹, as ν exp(−E/kT) with that functional's energy. ν is 3.9 THz, the frequency in a sine-shaped well of the limiting hop's r²SCAN height, length and mass. That leaves out the entropy and the number of equivalent hops, which can add two or more decades, and an error of 0.1 eV is 0.75 decades at 400 °C.", "one pair's passages over the highest saddle": {"100 °C": {"r²SCAN": 1.1, "PBEsol": 1.2, "RPBE": 1.8, "optB86b-vdW": 1.9}, "400 °C": {"r²SCAN": 6.2, "PBEsol": 6.3, "RPBE": 6.6, "optB86b-vdW": 6.7}, "800 °C": {"r²SCAN": 8.6, "PBEsol": 8.6, "RPBE": 8.9, "optB86b-vdW": 8.9}}}, "the lowest form, in r²SCAN": {"form": "The guest is on a site of Al, 0.03 Å from its centre. Empty site: Al (3.0 Å from the guest).", "guest's nearest atoms' distances, Å": {"Ti": [2.89, 2.89, 2.9, 2.9, 2.93, 2.93], "Al": [3.09, 3.1, 3.11, 3.12, 3.12]}, "guest's Bader charge, e": -1.12, "guest's Bader volume, Å³": 27.1, "guest's moment, μB": 0.0, "relaxation volume, Å³": 4.2, "atoms around the guest (x y z from it, Å)": "Ti 1.54 -0.81 -2.31; Ti 1.54 -0.81 2.31; Ti -1.54 -0.86 2.30; Ti -1.54 -0.86 -2.30; Ti 0.00 1.81 2.30; Ti 0.00 1.81 -2.31; Al -3.09 0.04 0.00; Al -1.58 -2.66 0.00; Al -1.54 2.70 0.00; Al 1.54 2.71 0.00; Al 3.12 0.08 0.00"}, "the highest saddle, in r²SCAN": {"on a hop in which": "an atom of Al moves 3.1 Å", "that atom's nearest atoms' distances, Å": {"Al": [2.59, 2.94], "Ti": [2.68, 2.68, 3.05, 3.05, 3.07, 3.07]}, "guest's nearest atoms' distances, Å": {"Ti": [2.91, 2.91, 2.91, 2.91, 2.91, 2.91], "Al": [3.0, 3.07, 3.08, 3.09, 3.16]}, "guest's moment, μB": 0.0, "relaxation volume, Å³": 6.3, "atoms around the guest (x y z from it, Å)": "Ti -1.52 -0.89 -2.31; Ti -1.52 -0.89 2.31; Ti 1.56 -0.88 -2.30; Ti 1.56 -0.88 2.30; Ti 0.03 1.77 2.32; Ti 0.03 1.77 -2.32; Al -1.47 2.61 0.00; Al -3.07 -0.01 0.00; Al 1.55 2.66 0.00; Al -1.46 -2.72 0.00; Al 3.16 0.06 0.00"}, "path": {"about": "Energies here are r²SCAN's with the quicker settings, over form A, which is the lowest with the final ones. These hops can be repeated without end, and each round advances the guest by 2.65 Å along [1 -1 0] on average.", "forms": {"A": {"energy, eV": 0.0, "form": "The guest is on a site of Al, 0.03 Å from its centre. Empty site: Al (3.0 Å from the guest)."}, "B": {"energy, eV": 0.13, "form": "The guest is on a site of Al, 0.01 Å from its centre. Empty site: Al (5.3 Å from the guest)."}}, "hops": [{"from": "A", "to": "B", "in which": "an atom of Al moves 3.1 Å", "top, eV": 0.83}, {"from": "B", "to": "A", "in which": "an atom of Al moves 3.1 Å", "top, eV": 0.83}, {"from": "A", "to": "A", "in which": "an atom of Al moves 3.2 Å", "top, eV": 0.8}, {"from": "A", "to": "A", "in which": "the guest moves 3.01 Å", "top, eV": 0.57}]}, "run_times": ["r²SCAN relaxation of the perfect supercell, in our DFT code (128 atoms): 74 s on 16 vCPUs (AMD EPYC).", "r²SCAN single points at the full cutoff, on the fine mesh with a search for lower electronic states, and on the coarse mesh, in our DFT code, 2 runs (127 to 128 atoms): 352 to 357 s each on 32 vCPUs (AMD EPYC).", "single points in PBEsol, RPBE, optB86b-vdW, in our DFT code, 2 runs (127 to 128 atoms): 167 to 175 s each on 8 vCPUs (AMD EPYC).", "relaxations of a reference crystal or molecule in each functional, in our DFT code, 10 runs (1 to 8 atoms): 4 to 49 s each on 8 vCPUs (AMD EPYC, AMD EPYC 9755, Intel Xeon, Intel Xeon 6975P-C).", "a search for forms and paths with the learned potential PET-OMat-S 1.0, which only proposes structures (127 atoms): 284 s on 8 vCPUs (Intel Xeon).", "a stretch of the search for the lowest path, which is many r²SCAN relaxations and elastic bands, in our DFT code (127 atoms): 72 s on one H100.", "r²SCAN single points at the full cutoff, on the fine mesh with a search for lower electronic states, and on the coarse mesh, in our DFT code, 6 runs (127 to 128 atoms): 31 to 125 s each on one H100.", "single points in PBEsol, RPBE, optB86b-vdW, in our DFT code, 2 runs (127 to 128 atoms): 10 to 40 s each on one H100.", "a search for single sites' forms with the learned potential PET-OMat-S 1.0, which only proposes structures, 2 runs (127 to 128 atoms): 62 to 171 s each on 4 vCPUs (Intel Xeon).", "r²SCAN relaxations of one site, in our DFT code, 2 runs (127 to 128 atoms): 98 to 113 s each on 8 vCPUs (AMD EPYC, AMD EPYC 9755)."]}